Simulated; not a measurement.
{"formula": "YCoAl", "space_group": "P-62m", "property": "orbital make-up of the electronic states", "method": {"name": "r²SCAN, with Löwdin's projections of the states", "program": "our DFT code", "known_error": "In our tests on 61 crystals, our DFT code and VASP agreed within 0.05 eV on a centre and 1 point on a share nine times in ten, but another choice of orbitals often changes a share by 10 to 60% of itself, and typically moves a centre by 0.1 eV, or by 0.3 for an early metal's d and 0.7 for a metal's p."}, "notes": ["Our DFT code projects the states on free atoms' orbitals, made orthogonal by Löwdin's method, and our own script averages over energy, so counts and shares are approximate.", "A shell's centre is the mean energy of the middle 80% of its filled states, over all its element's atoms, and its marks are the means around their 10% and 90% points. Its count includes its share of the bonds, so a formally empty shell has one too.", "Energies are from the Fermi level, and states are counted down to −12 eV, or −17 for Y 4d and Al 3p. A shell may have gaps between its marks, so its centre is a mean and needn't be a level. Weight in a distant band can pull a mark far out, and the centre too.", "Densities of states are of both spins, and are converged to about 5%, except beside narrow peaks and in dips. Those at the Fermi level are averaged over about 0.1 eV, so beside a steep edge they take in its tail.", "The rest of the states lies in shells that aren't named, such as most elements' outer s, or in no orbital, as between the atoms. Most metals' empty p shells aren't projected on, so their neighbours' counts and shares take in part of that weight.", "The d shell of Y is wide enough to take in part of the neighbours' states, so its weight in the filled states and at the Fermi level can be too high.", "The remaining notes are on the crystal's structure and ground state.", "r²SCAN puts the magnetic metals Cr, Fe and Co too low in energy beside many of their compounds, so one that has been made can seem unstable, most of all where that element is among its competing phases.", "r²SCAN can give a metal moments that are too large, or that the real one lacks, and can choose the wrong order."], "caution": "The crystal's structure or ground state is in some doubt; see the notes after the results.", "structure": {"cell": {"a": 6.982, "c": 3.864}, "sites": [["Y", "3f", 0.4136, 0, 0], ["Co", "1a", 0, 0, 0], ["Co", "2d", "1/3", "2/3", 0.5], ["Al", "3g", 0.7678, 0, 0.5]], "relaxed_in": "r²SCAN", "starting_structure": "a calculated one from the Alexandria database"}, "values": {"filled_shells": {"Y 4d": {"electrons_per_atom": 2.2, "centre_eV": -2.14, "lower_mark_eV": -4.7, "upper_mark_eV": -0.4}, "Co 3d": {"electrons_per_atom": 7.9, "centre_eV": -1.71, "lower_mark_eV": -2.9, "upper_mark_eV": -0.7}, "Al 3p": {"electrons_per_atom": 2.3, "centre_eV": -2.64, "lower_mark_eV": -5.7, "upper_mark_eV": -0.5}}, "states_at_the_fermi_level_per_eV_per_atom": 0.62, "mean_states_per_eV_per_atom_in_ranges_from_the_fermi_level": {"−1.5 to 0 eV": 1.17, "−0.3 to 0 eV": 0.68, "0 to 0.3 eV": 0.81, "0 to 1.5 eV": 0.63}, "shares_at_the_fermi_level_percent": {"Co 3d": 38, "Y 4d": 29, "Al 3p": 24, "the rest": 10}, "states_at_the_fermi_level_per_eV_per_atom_of_its_element": {"Y 4d": 0.54, "Co 3d": 0.71, "Al 3p": 0.44}}, "ground_state": {"method": "r²SCAN", "program": "our DFT code", "energy_above_hull_meV_per_atom": 53, "magnetic_order": "antiferromagnetic"}, "notes_on_the_results": {"notes": ["Within 1.5 eV of the Fermi level the density of states, per eV and atom and averaged over about 0.1 eV, is highest (1.96) at −1.30 eV. It stays above half of that from −2.63 to −0.68 eV, which reaches beyond those 1.5 eV. Within 1.5 eV of the Fermi level it is lowest (0.33) at the upper end of that range.", "The remaining notes are on the crystal's structure and ground state.", "Another structure of this formula, one built by analogy with a form of YCoGa, in space group Pnma, lies 48 meV per atom below the crystal.", "In its magnetic order, a distortion strains the crystal by up to 0.7% and shifts atoms by up to 0.02 Å, which is averaged out in the structure that is given."]}, "run_times": {"this_property": ["Our DFT code, r²SCAN single point with density of states, 2 runs (18 atoms, 135 k-points, 1,020-point k-mesh for the density of states, spin-polarised): 2.0 to 2.8 min each on 16 vCPUs (AMD EPYC)."]}}